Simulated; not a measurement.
{"formula": "LiYS2", "space_group": "R-3m", "property": "Seebeck coefficient against doping and temperature", "of": {"carriers": "holes"}, "method": {"name": "Boltzmann equation at a constant relaxation time, on HSE06's bands with spin–orbit coupling, as our own script fitted them to its levels and r²SCAN's", "program": "The DFT code and BoltzTraP2 26.3.1", "known_error": "In our only tests with gaps over 1 eV in r²SCAN, on three oxides and TiCoSb, whose gaps reach 2.2 eV, it fell short of all 14 measured coefficients, typically by a third."}, "notes": ["BoltzTraP2 interpolated the bands from 298 k-points that symmetry leaves distinct, and misses further points near the edges by about 2 meV.", "Each mass is that of one parabolic band with as many holes and the same conductivity or Seebeck coefficient.", "The values without an axis are for grains of all orientations side by side.", "While one sign of carrier conducts, the coefficient depends on how the relaxation time changes with energy, and not on its length. The second set of values has scattering in proportion to the density of states, which in doped crystals missed measurements by more, nearly always falling short, and sometimes had the wrong sign.", "Doping only moves the Fermi level in the static crystal's bands, which is crude at 10²¹ per cm³. Phonon drag and polarons are left out, and whether the crystal can be so doped or so heated isn't calculated.", "The remaining notes are on the crystal's structure and ground state.", "The gap in r²SCAN is typically 20 to 30% too narrow, by our tests."], "caution": "Some of these results are doubtful; see the notes after them.", "values": {"net_doping_per_cm3": [1e+18, 1e+19, 1e+20, 1e+21], "seebeck_coefficient_microvolt_per_K": {"300 K": [567, 368, 172, 51], "600 K": [642, 444, 249, 102], "900 K": [703, 505, 310, 147]}, "seebeck_coefficient_with_scattering_by_density_of_states_microvolt_per_K": {"300 K": [555, 356, 158, 9], "600 K": [607, 408, 210, 39], "900 K": [645, 447, 249, 73]}, "seebeck_coefficient_by_axis_microvolt_per_K": {"a": {"300 K": [603, 405, 205, 69], "600 K": [687, 489, 293, 130], "900 K": [749, 551, 355, 176]}, "c": {"300 K": [553, 355, 158, 27], "600 K": [616, 417, 221, 64], "900 K": [663, 464, 268, 101]}}, "conductivity_over_relaxation_time_1e18_per_ohm_m_s": {"300 K": [0.03, 0.3, 3.0, 25], "600 K": [0.028, 0.28, 2.8, 25], "900 K": [0.027, 0.26, 2.6, 24]}, "conductivity_over_relaxation_time_by_axis_1e18_per_ohm_m_s": {"a": {"300 K": [0.012, 0.12, 1.4, 21], "600 K": [0.016, 0.16, 1.7, 21], "900 K": [0.019, 0.19, 1.9, 22]}, "c": {"300 K": [0.066, 0.65, 6.2, 34], "600 K": [0.053, 0.53, 5.0, 31], "900 K": [0.042, 0.42, 4.1, 28]}}, "fermi_level_below_the_valence_band_top_eV": {"300 K": [-0.12, -0.06, 0.01, 0.2], "600 K": [-0.28, -0.16, -0.03, 0.18], "900 K": [-0.46, -0.28, -0.09, 0.15]}, "conductivity_mass_in_electron_masses": {"300 K": [0.94, 0.94, 0.95, 1.1], "600 K": [0.99, 0.99, 1.0, 1.1], "900 K": [1.1, 1.1, 1.1, 1.2]}, "seebeck_mass_in_electron_masses": {"300 K": [1.8, 1.8, 1.6, 1.7], "600 K": [1.6, 1.6, 1.6, 1.8], "900 K": [1.7, 1.7, 1.7, 2.0]}, "highest_power_factor_over_relaxation_time_1e10_W_per_m_K2_s": {"300 K": 8.8, "600 K": 26, "900 K": 51}, "doping_at_that_power_factor_per_cm3": {"300 K": 1e+20, "600 K": 1e+21, "900 K": 1e+21}, "seebeck_coefficient_at_that_power_factor_microvolt_per_K": {"300 K": 166, "600 K": 102, "900 K": 147}, "gap_of_these_bands_eV": 2.89}, "structure": {"cell": {"a": 3.909, "c": 18.524}, "sites": [["Li", "3a", 0, 0, 0], ["Y", "3b", 0, 0, 0.5], ["S", "6c", 0, 0, 0.2499]], "relaxed_in": "r²SCAN", "starting_structure": "a calculated one from the Materials Project"}, "ground_state": {"method": "r²SCAN", "program": "dft", "energy_above_hull_meV_per_atom": 0, "magnetic_order": "none"}, "notes_on_the_results": {"notes": ["The bands are r²SCAN's, corrected by a fit to HSE06's own levels at 58 k-points. Near the edges the fit misses a point that is left out of it by about 1 meV, on average.", "The bands have a gap of 2.89 eV, against a gap of 2.36 eV in r²SCAN with spin–orbit coupling.", "Within 0.3 eV of their top, the valence bands have maxima at Γ (one valley), at Γ (one valley, 0.13 eV lower) and at Γ (one valley, 0.23 eV lower).", "The highest power factor is sought among the dopings of 10¹⁷ to 10²¹ per cm³ that give the coefficient the carriers' own sign, and leave the Fermi level within 0.5 eV of the gap. At 600 and 900 K it is still rising at one of those limits."]}, "run_times": {"this_property": ["r²SCAN+SOC single point with band energies, 2 runs (4 atoms, 108 k-points): 7 s (bands at 10 k-points) and 13 s (bands at 58 k-points) on 4 vCPUs (AMD EPYC).", "r²SCAN+SOC single point with band energies, 2 runs (4 atoms, 108 k-points): 8 s (bands at 148 k-points) and 8 s (bands at 132 k-points) on 16 vCPUs (AMD EPYC).", "Gaussian-process model of a hybrid's correction to the bands, 3 runs: 1 to 2 s each on 4 vCPUs (AMD EPYC), summing to 4 s.", "HSE06+SOC single point with band energies, 2 runs (4 atoms, 64 k-points, light settings): 19 s (bands at 20 k-points) and 37 s (bands at 28 k-points) on 16 vCPUs (AMD EPYC).", "BoltzTraP2, band interpolation and Boltzmann transport (4 atoms, 4 bands, 298 irreducible k-points): 6 s on 4 vCPUs (AMD EPYC).", "BoltzTraP2, band interpolation and search for valleys (4 atoms, 4 bands, 298 irreducible k-points): 4 s on 4 vCPUs (AMD EPYC).", "Together these used 21 vCPU-minutes."]}}